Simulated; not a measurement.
{"formula": "PoI2Br6", "space_group": "C2/c", "property": "electric field gradients and quadrupole couplings", "method": {"name": "r²SCAN+rVV10", "program": "dft", "known_error": "In our tests on 74 crystals, 83 quadrupole couplings of various elements lay typically 10% from the measured ones, and within 25% four times in five, though small ones can be far off."}, "notes": ["The gradients are for atoms at rest. Vzz is the tensor's principal value of largest size. A coupling is the size of eQVzz/h, for the isotope's tabulated quadrupole moment Q (Stone, IAEA, INDC(NDS)-0833, 2021). A site's number counts its element's sites in the structure's order.", "Spin–orbit coupling is left out, which can move the gradients at and beside Po and I. In our tests it moved some heavy elements' by next to nothing, and Bi's in Bi₂Se₃ by over half.", "We haven't compared a gradient at Po with measurement, so the known error doesn't cover it.", "The remaining notes are on the crystal's structure and ground state.", "Nearly all the compounds of Po from which the hull is built are copies of like elements' compounds, so a missing competing phase is likelier than usual.", "The ground state's two gaps alone don't show whether spin–orbit coupling has inverted the bands.", "Without spin–orbit coupling, the gap in r²SCAN+rVV10 of a compound of Pb, Bi or Po can be far wider than the real one, as it is in PbTe and Bi₂Te₃.", "With spin–orbit coupling a gap in r²SCAN+rVV10 is usually too narrow, unless the bands are inverted, so it needn't be nearer the real one than the gap without."], "caution": "Some of these results are doubtful; see the notes after them.", "structure": {"cell": {"a": 13.975, "b": 12.98, "c": 7.656, "beta": 98.29}, "sites": [["Po", "4e", 0, 0.0898, 0.25], ["I", "8f", 0.1361, 0.4996, 0.6566], ["Br", "8f", 0.1111, 0.0763, 0.9722], ["Br", "8f", 0.12, 0.2258, 0.4097], ["Br", "8f", 0.132, 0.3524, 0.9037]], "relaxed_in": "r²SCAN+rVV10", "starting_structure": "a guess, made by putting other elements into another crystal's structure, with its cell estimated from like compounds, by learned potentials and a fit to DFT's volumes"}, "values": {"sites": {"Po": {"Vzz_1e21_V_per_m2": 20.1, "asymmetry": 0.68}, "I": {"Vzz_1e21_V_per_m2": 176, "asymmetry": 0.0, "isotope": "127I", "quadrupole_coupling_size_MHz": 2928, "highest_NQR_line_MHz": 878}, "Br1": {"Vzz_1e21_V_per_m2": 27.6, "asymmetry": 0.95, "Vzz_axis": "towards a neighbouring Po", "isotope": "79Br", "quadrupole_coupling_size_MHz": 206, "highest_NQR_line_MHz": 117}, "Br2": {"Vzz_1e21_V_per_m2": 53.5, "asymmetry": 0.06, "Vzz_axis": "towards a neighbouring Po", "isotope": "79Br", "quadrupole_coupling_size_MHz": 399, "highest_NQR_line_MHz": 200}, "Br3": {"Vzz_1e21_V_per_m2": -48.5, "asymmetry": 0.16, "Vzz_axis": "at 89° to its shortest bond (to I)", "isotope": "79Br", "quadrupole_coupling_size_MHz": 362, "highest_NQR_line_MHz": 182}}}, "ground_state": {"method": "r²SCAN+rVV10", "program": "dft", "energy_above_hull_meV_per_atom": 33, "magnetic_order": "none"}, "notes_on_the_results": {"notes": ["By Löwdin's projections, Br1's p orbital along the axis of Vzz holds 1.61 electrons, and the two across it 1.87 each on average; Br2's p orbital along the axis of Vzz holds 1.43 electrons, and the two across it 1.93 each on average; Br3's p orbital along the axis of Vzz holds 1.99 electrons, and the two across it 1.56 each on average. These counts move charge from anions to cations, so they compare only between sites with like neighbours, and to about 0.03 electron. In our tests such counts followed large changes of a gradient, but not always those of about 10%.", "Where the asymmetry is near 1, Vzz's sign and axis say little."]}, "run_times": {"this_property": ["r²SCAN+rVV10 single point with electric field gradients (18 atoms, 75 k-points): 14 s on 16 vCPUs (AMD EPYC).", "r²SCAN+rVV10 single point (18 atoms, 75 k-points): 21 s on 16 vCPUs (Intel Xeon).", "Together these used 9.3 vCPU-minutes."]}}